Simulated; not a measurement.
{"formula": "Na3MnIn3Cl8", "space_group": "R-3m", "property": "refractive index and optical absorption", "method": {"name": "r²SCAN+U+rVV10 by independent particles, moved to HSE06's gap, without excitons, local fields, phonons or spin–orbit coupling", "program": "dft", "known_error": "We have no test on magnets, and in our tests on 54 other crystals with direct gaps over 1.2 eV, it missed the refractive index measured below the gap by 3% on average."}, "notes": ["In a magnet one shift for all transitions is crude, and those within an ion's own shell, which colour many such crystals, are missing.", "Spin–orbit coupling, which is left out, may change the gap and this spectrum.", "The onsets share the error of HSE06's gap. We have no test on such magnets, and in our tests on 44 magnetic insulators of 3d metals HSE06 missed the measured gap by 0.7 eV on average.", "The remaining notes are on the crystal's structure and ground state.", "In our tests on five chlorides and bromides, the gap in r²SCAN with a U was up to 1.5 eV too narrow.", "r²SCAN+U+rVV10 can choose the wrong magnetic order, or give one to a crystal that really has none."], "caution": "The crystal's structure or ground state is in some doubt; see the notes after the results.", "structure": {"cell": {"a": 7.92, "c": 22.274}, "sites": [["Na", "9d", 0.5, 0, 0.5], ["Mn", "3b", 0, 0, 0.5], ["In", "9e", 0.5, 0, 0], ["Cl", "6c", 0, 0, 0.2359], ["Cl", "18h", 0.154, 0.846, 0.5655]], "relaxed_in": "r²SCAN+U+rVV10 (U = 1.7 eV on Mn)", "starting_structure": "a calculated one from the Alexandria database"}, "values": {"refractive_index_at_long_wavelengths": 1.92, "electronic_permittivity": 3.68, "refractive_index_at_589_nm": 2.0, "refractive_index_at_589_nm_by_polarisation": {"across c": 2.0, "along c": 2.02}, "birefringence_at_long_wavelengths": 0.041, "birefringence_at_589_nm": 0.022, "abbe_number": 14, "onset_of_direct_absorption_at_1_per_μm_eV": 3.53, "onset_above_band_gap_eV": 0.45, "onset_of_direct_absorption_at_10_per_μm_eV": 3.6, "direct_absorption_at_589_nm_per_μm": 0, "efficiency_of_an_ideal_solar_cell_0.5_μm_thick_by_direct_absorption_percent": 1.1}, "ground_state": {"method": "r²SCAN+U+rVV10", "program": "dft", "energy_above_hull_meV_per_atom": 51, "magnetic_order": "antiferromagnetic", "kind_of_order_is_decided_in_this_method": false}, "notes_on_the_results": {"notes": ["Every transition is moved up by 0.49 eV, which makes the least direct gap 3.08 eV, as in HSE06. That is also its band gap, to within 0.02 eV.", "The transition across r²SCAN+U+rVV10's least direct gap is forbidden or nearly so: its Kane energy 2|p|²/m is under 0.01 eV. The first transition at that point whose mean Kane energy is 1 eV or more lies 0.63 eV higher.", "Direct absorption that is under 1 per μm, but can still matter in a thick piece, begins at the least direct gap of 3.08 eV.", "Some polarisation reaches 1 per μm at 3.52 eV, and at 4.11 eV all of them do, a spread of 0.59 eV. By axis, it is first reached at 3.52 eV across c and 4.11 eV along c.", "Up to 10 eV, the mean ε₂, smoothed by 0.1 eV, has peaks of 2.7 at 4.3 eV, 5.7 at 6.2 eV and 3.4 at 8.2 eV.", "Sunlight (AM1.5G) offers 1.5 mA/cm² above the band gap of 3.07 eV, of which a film 500 nm thick on a mirror, with no reflection at its front, absorbs 0.4. With only the radiative loss of a perfect absorber with that gap, a film's efficiency would be 1.1%.", "The remaining notes are on the crystal's structure and ground state.", "The magnetic order is undecided, since the lowest states are too close to rank with confidence. The spins lie 7.9 Å or more apart and hardly couple, so they would be paramagnetic at all but the lowest temperatures."]}, "run_times": {"this_property": ["HSE06 single point with band energies (30 atoms, 12 k-points, bands at 7 k-points, spin-polarised): 2.4 min on 32 vCPUs (Intel Xeon).", "r²SCAN+U+rVV10 single point with independent-particle optics (30 atoms, 64 k-points, 291 bands, k·p interpolation between the k-points, spin-polarised): 6.1 min on 16 vCPUs (Intel Xeon).", "r²SCAN+U+rVV10 single point with independent-particle optics (30 atoms, 64 k-points, 1 k-point for the optics, 72 empty bands, spin-polarised): 72 s on 16 vCPUs (Intel Xeon).", "Together these used 3.2 vCPU-hours."]}}